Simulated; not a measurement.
{"property": "core-level binding energies and their shifts (XPS)", "surface": "bare Co(0001)", "species": "AlCl3 (aluminium trichloride), adsorbed whole. Its Al is bonded to 1 Co of the surface; 3 of its Cl are each bonded to 1 Co of the surface.", "structure_from": "r²SCAN+rVV10 in our DFT code relaxed it, after a search with a learned potential. It's the lowest structure found in which the adsorbate stays whole, but the search also met a lower product of a reaction. In that functional it lies at -1.90 eV from the clean slab and the free adsorbate.", "series": ["Core levels after adsorption of the methylaluminium chlorides on bare Co(0001), changing the number of Cl", "Core levels after adsorption of compounds of Al on bare Co(0001), changing the ligands", "Core levels after adsorption of the compounds MCl3 on bare Co(0001), changing the central atom M", "Core levels after adsorption of AlCl3 on the close-packed faces of bare metals, changing the metal", "Core levels after adsorption of AlCl3 on the metals, nitrides and oxides that meet in selective deposition, changing the surface"], "slab": "The slab was cut from the bulk crystal, with 4 atomic layers. The lowest 2 are held at the bulk's places. Here its cell has 64 Co, Al and 3 Cl in all, on 0.84 nm², which makes 1.19 of the added species per nm².", "definition": "A binding energy is the energy that takes one electron out of that atom's core shell, with the other electrons relaxed and the nuclei held, as in the main line of an X-ray photoelectron spectrum (XPS). It counts from the Fermi level. For a shift from a gas, the clean face's work function is added. A shift is this line less the other, so that a positive one is a higher binding energy. Its initial-state part is the change in the depth of the shell's Kohn–Sham level without a hole, and its final-state part is the rest, which is negative where the hole is better screened. Satellites, multiplets and vibrations are left out.", "method": "Plane-wave PAW DFT in VASP 6.6.1, in r²SCAN, RPBE and PBEsol, all on that one structure, with a cutoff of 450 eV, real-space projectors, Gaussian smearing of 0.15 eV, a shifted 3×3 mesh, and the Coulomb kernel cut off across the vacuum. The PAW files are Co, Al_GW and Cl_GW. Each energy is the difference of two self-consistent total energies, with and without the hole (ΔSCF). The hole is spherical and has no spin, and the rest of the core is frozen. The runs are spin-polarised, with a free moment. The electron goes to the Fermi level. Our own classical correction, for a charge and its mirror image with the calculated dipole, takes out the repulsion of the hole's periodic images. Charges are Bader's, from critic2, and count the hole's own. They're only a rough guide to a shift, since a hole makes its atom's basin swell, and the border between two atoms of one element moves easily. So a species' gain of Bader electrons overstates what the hole draws from the slab, most of all where its atom is bonded to the surface. A bond here is a distance within about 0.4 Å of the sum of two covalent radii.", "scale": "The calculation gives only differences, so each functional is made to match one measured line of each element, which no shift depends on: Al 2p3/2 at 72.7 eV from the Fermi level in aluminium (as given by Preobrajenski et al., 2021); Cl 2p3/2 at 207.39 eV in HCl gas (as given by Beach, 1985); Co 2p3/2 at 778.06 eV from the Fermi level in CoTe₂ (as given by Shelke et al., 2025).", "known_errors": "Our lab check was on faces of metals, clean and with atoms or small molecules. r²SCAN missed 19 measured shifts of the substrate's own top atoms by 0.07 eV on average, or 20% of their mean size (RPBE by 0.06 eV and PBEsol by 0.06 eV), and by 0.1 at most, and had the right sign in 15 of the 15 of 0.2 eV or more. It missed 34 binding energies by 0.20 eV on average, or 0.05% (RPBE by 0.26 eV and PBEsol by 0.27 eV), and by 0.7 at most. In a change of those from one species or surface to another it missed by 0.29 eV, or 23% of the changes' mean size. That met our own marks. It had no case like this one, with such a species on this sort of substrate, so these values' errors may be larger. The scale of Al and Co is set in a metallic crystal, and carries over to other materials less well. On such scales r²SCAN's binding energies of gases were off from measurements by -0.1 to +0.1 eV for Sn, -1.2 to -0.3 eV for Ti, -1.1 to -0.3 eV for Cr, +0.3 to +0.4 eV for Fe and +0.2 to +0.9 eV for Co (at most 0.3%), and no other element was tested. A distance between such a line and another element's has that error too, and shifts between like compounds should be surer. On the molecules by which we chose the PAW files, r²SCAN's shifts differed on average from those of all-electron PySCF, whose whole core relaxes, by 0.15 eV for Al (6%; 6 molecules; 0.09 eV in the final-state part alone), 0.09 eV for Cl (3%; 7 molecules; 0.03 eV in the final-state part alone) and 0.04 eV for Co (5%; 2 molecules; 0.17 eV in the final-state part alone). In tests on Al, Cu or Ru, a line moved by 0.02 eV on average and 0.07 at most with the holes twice as far apart, at the same coverage (6 holes, in PBEsol); by 0.01 eV on average and 0.02 at most with a finer k-mesh (6 holes, in PBEsol); by 0.04 eV on average and 0.14 at most with a cutoff of 600 eV and exact projectors (6 holes, in r²SCAN). At the top of a tall species the holes' distance moved one by 0.11 eV. No thicker slab of a metal was tested. No shift of a surface species from a free molecule was checked against measurements, and such a one also has the error of the face's vacuum level. The lines are for this coverage, and include the field of the species in the other cells. In three PBEsol tests outside metals, a quarter of the coverage moved a line by 0.14 to 0.37 eV, or 14 to 27% of the species' change to the vacuum level. A line also depends on its structure: bonds 0.02 Å shorter moved one molecule's Hf 4f by 0.22 eV.", "substrate": {"about": "Its own lines are of a hole in a supercell of 36 atoms of the bulk crystal, at the slab's calculated lattice. The scales' crystals have lattices of their own, so even a pure metal's line can differ a little from the one that sets its scale.", "binding_energy_eV": {"Co 2p3/2": {"r²SCAN": 778.42, "RPBE": 778.29, "PBEsol": 778.35}}, "clean_face's_work_function_eV": {"r²SCAN": 5.01, "RPBE": 4.78, "PBEsol": 5.1}, "work_function_with_the_species_in_r²SCAN_eV": 5.19}, "lines": [{"line": "Al 2p3/2", "atom": "Al1", "which_is": "Al in AlCl3, bonded to 3 Cl, and to Co of the surface", "atoms_like_it_with_itself": 1, "bond_lengths_ang": {"Cl": [2.19, 2.19, 2.19], "surface Co": [2.28]}, "height_over_the_clean_face's_outermost_heavy_atom_ang": 2.1, "binding_energy_eV": {"r²SCAN": 73.82, "RPBE": 73.8, "PBEsol": 73.7}, "shifts": [{"from": "free AlCl3's Al bonded to 3 Cl", "eV": {"r²SCAN": -3.81, "RPBE": -3.81, "PBEsol": -3.6}, "initial-state_part_in_r²SCAN_eV": -0.77, "final-state_part_in_r²SCAN_eV": -3.04}], "in_r²SCAN": {"bader_charge_without_and_with_the_hole_e": [2.26, 1.73], "species'_gain_of_bader_electrons_with_the_hole": 1.26, "correction_for_the_hole's_images_already_included_eV": -0.01}}, {"line": "Cl 2p3/2", "atom": "Cl2", "which_is": "Cl in AlCl3, bonded to Al, and to Co of the surface", "atoms_like_it_with_itself": 3, "bond_lengths_ang": {"Al": [2.19], "surface Co": [2.58]}, "height_over_the_clean_face's_outermost_heavy_atom_ang": 2.7, "binding_energy_eV": {"r²SCAN": 198.6, "RPBE": 198.66, "PBEsol": 198.63}, "shifts": [{"from": "free AlCl3's Cl bonded to Al", "eV": {"r²SCAN": -2.81, "RPBE": -2.9, "PBEsol": -2.71}, "initial-state_part_in_r²SCAN_eV": 0.0, "final-state_part_in_r²SCAN_eV": -2.81}], "in_r²SCAN": {"bader_charge_without_and_with_the_hole_e": [-0.76, -0.08], "species'_gain_of_bader_electrons_with_the_hole": 0.48, "correction_for_the_hole's_images_already_included_eV": -0.05}}, {"line": "Co 2p3/2", "atom": "Co3", "which_is": "surface Co bonded to 9 Co, and to Cl of the species", "atoms_like_it_with_itself": 3, "bond_lengths_ang": {"Co": "2.45 to 2.54", "species Cl": [2.59]}, "height_over_the_clean_face's_outermost_heavy_atom_ang": 0.2, "doubt": "The atom has a moment, so its measured line is split by the hole's spin, and this is only about the mean of those parts.", "binding_energy_eV": {"r²SCAN": 778.25, "RPBE": 778.09, "PBEsol": 778.14}, "shifts": [{"from": "the substrate's own line", "eV": {"r²SCAN": -0.17, "RPBE": -0.2, "PBEsol": -0.21}, "initial-state_part_in_r²SCAN_eV": -0.17, "final-state_part_in_r²SCAN_eV": 0.0}], "in_r²SCAN": {"bader_charge_without_and_with_the_hole_e": [0.13, 0.02], "moment_without_and_with_the_hole_muB": [1.87, 0.53], "correction_for_the_hole's_images_already_included_eV": 0.0}}, {"line": "Co 2p3/2", "atom": "Co4", "which_is": "surface Co bonded to 9 Co, and to Al of the species", "atoms_like_it_with_itself": 1, "bond_lengths_ang": {"Co": "2.30 to 2.47", "species Al": [2.28]}, "height_over_the_clean_face's_outermost_heavy_atom_ang": -0.2, "doubt": "The atom has a moment, so its measured line is split by the hole's spin, and this is only about the mean of those parts.", "binding_energy_eV": {"r²SCAN": 778.32, "RPBE": 778.2, "PBEsol": 778.22}, "shifts": [{"from": "the substrate's own line", "eV": {"r²SCAN": -0.09, "RPBE": -0.09, "PBEsol": -0.13}, "initial-state_part_in_r²SCAN_eV": -0.26, "final-state_part_in_r²SCAN_eV": 0.17}], "in_r²SCAN": {"bader_charge_without_and_with_the_hole_e": [-0.68, -0.7], "moment_without_and_with_the_hole_muB": [1.51, 0.34], "correction_for_the_hole's_images_already_included_eV": 0.0}}], "agreement_of_the_functionals": {"shifts_whose_sign_they_agree_on": 3, "shifts_whose_sign_they_disagree_on": 0, "other_shifts_within_0.1_eV_of_zero_in_one_or_more": 1, "their_mean_span": "0.12 eV, or 7% of the shifts' mean size"}, "clean_face's_top_atoms'_binding_energies_in_r²SCAN_eV": ["Co bonded to 9 Co, 0.0 Å deep: 778.28", "Co bonded to 12 Co, 1.9 Å deep: 778.47"], "structure": {"about": "In Å, with z along the outward normal. The atoms with lines are numbered, and the rest of the species and the slab's nearest atoms follow.", "cell_ang": [[9.853, 0.0, 0.0], [-4.927, 8.533, 0.0], [0.0, 0.0, 19.0]], "atoms": ["Al1 0.00 0.00 0.00", "Cl2 -1.14 -1.76 0.66", "Co3 -1.22 2.11 -1.89", "Co4 -0.01 0.01 -2.28", "Cl 2.09 -0.11 0.66", "Cl -0.96 1.86 0.67", "Co -0.04 -1.45 -4.05", "Co -1.28 0.77 -4.05", "Co 1.26 0.73 -4.06", "Co 2.41 0.01 -1.89", "Co -1.22 -2.09 -1.89", "Co -2.47 0.02 -2.11", "Co 1.22 2.13 -2.11", "Co 1.21 -2.13 -2.11", "Co -0.01 4.28 -2.09", "Co -3.72 2.14 -2.08", "Co -0.04 2.85 -3.98", "Co -2.47 4.28 -2.08", "Co -2.47 2.85 -3.96", "Co 2.44 -1.38 -3.98", "Co -2.46 -1.42 -3.98", "Co -3.73 0.72 -4.02", "Co -1.25 5.00 -4.01"]}, "run_times": ["the ground state of a slab in VASP, in PBEsol and then RPBE and then r²SCAN (68 atoms): 2,755 s on 16 vCPUs (AMD EPYC).", "a core hole of a slab in VASP, in PBEsol and then RPBE and then r²SCAN, 4 runs (68 atoms): 5,157 to 6,988 s each on 16 vCPUs (AMD EPYC, Intel Xeon)."]}